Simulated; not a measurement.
{"property": "binding energies and charge levels of a defect pair", "host": "4H-SiC", "formula": "SiC", "space_group": "P6_3mc", "defect": "C on a site of Si next to an interstitial O", "symbol": "C_Si–O_i", "method": "The defects' values and the gaps are calculated by DFT, and not measured. The main ones are the hybrid HSE06's, with r²SCAN's beside them where those were obtained. The program is the DFT code, a plane-wave PAW code, at 420 eV, with one mean-value k-point in each supercell. In every functional the cell is held at r²SCAN's lattice, and the host's sites and the distances between them are r²SCAN's. At each charge r²SCAN relaxed many starts in the small cell (sites, bonds made or broken, spins and random moves), and the best of those in the main cell. HSE06 then relaxed the best few at the charges that might be stable, with further starts where a carrier might settle on one atom. In the main cell the lowest states' energies add r²SCAN's change from that k-point to a 2×2×2 mesh. Charged cells have Kumagai and Oba's correction (Phys. Rev. B 89, 195205), by our own code, with the static permittivity. Band edges are the perfect crystal's in the same functional, a hybrid's from a coarse mesh plus r²SCAN's change to a fine one, and they aren't shifted to the measured gap. As a check of the size, r²SCAN's lowest structures were relaxed again in the large cell. There is no spin–orbit coupling, dispersion term or vibrational energy. Each run's spin is collinear and fixed. Open shells with no net spin were tried only on dangling bonds in a covalent crystal, or where some moments had turned over by themselves. Holes on separate anions were mostly tried only with parallel spins, so their net spin is undecided.", "known_error": "Against 60 measured levels of pairs, most of them in Si and none a deep one in an oxide, this method's HSE06 missed by 0.09 eV on average and by at most 0.42, so close levels or spins may be in the wrong order, and 14 of the 60 came out metastable or at or beyond a band's edge. Against 18 measured binding energies HSE06 missed by 0.21 eV on average and by at most 0.74, nearly always binding too strongly. Other functionals' values weren't checked against measurements. Levels in wide-gap oxides and nitrides are probably less sure, since they move with the share of exact exchange. The large cell moved about 95% of r²SCAN's levels and bindings by 0.09 eV or less, though it tends to move a layered host's further. Searching 61 defects again, with three times the random moves, found a lower state in HSE06 for 5 of them, by 0.2 to 0.5 eV, and at 7 of 183 stable charges.", "definitions": "The two parts are nearest neighbours of their kinds of site, and an interstitial lies beside its partner or on an atom beside it. A binding energy is the separate parts' energy less the pair's, so it's positive where they attract. At a fixed charge the parts share it in the cheapest way that their counted states allow, which may leave a hole (h⁺) or an electron (e⁻) to the crystal. At a given Fermi level each has its own stable charge, and electrons come and go at that level. A neutral defect is the lowest of its neutral state and its charged ones with their carriers given to the crystal, at the band's edge or self-trapped. Each charge has the lowest sites, shape and spin that were found for it, so a level may join states on unlike sites. Levels are thermodynamic. Stable charges, structures and unlabelled values are HSE06's. A level at or just beyond an edge is of a localised state, and may lie inside the real gap, above all where HSE06's is too narrow. Another functional's values are for the same charges, from its own valence band, and may lie outside its own gap. They're left out where no such state was obtained in it, or its lowest isn't counted. A state isn't counted if a carrier has over 30% of its weight spread on the far half of the atoms, so shallow, hydrogen-like levels are missing, and such a donor or acceptor shows as charged across the gap. Nor is one in which the host breaks down at an extreme charge, by joining its anions with more holes than the parts bring or by further atoms leaving their sites, though most that have a milder charge's shape do count, as do most pairs with v_O at +2. Such states weren't searched in full. A state's energy is its cell's less the perfect cell's, with its electrons exchanged at the valence band's top and no reservoir for its atoms. Its nearest atoms are in Å from its middle. An atom's moment is the spin in its share of the cell, which can be a neighbour's dangling bond's. A small v is a vacancy.", "notes_with_values_in_HSE06_unless_they_name_another_method": ["Some of these results are doubtful; see the notes after them."], "band_gap_eV": {"HSE06": 3.14, "r2SCAN": 2.6}, "binding_energies": {"at_fixed_charge": [{"reaction": "C_Si(0) + O_i(+1) + 2 h⁺ → C_Si–O_i(+3)", "binding_eV": {"HSE06": 1.95}}, {"reaction": "C_Si(0) + O_i(+1) → C_Si–O_i(+1)", "binding_eV": {"HSE06": 1.68, "r2SCAN": 1.66, "r2SCAN_in_the_large_cell": 1.65}}, {"reaction": "C_Si(0) + O_i(0) → C_Si–O_i(0)", "binding_eV": {"HSE06": 1.03, "r2SCAN": 1.02, "r2SCAN_in_the_large_cell": 1.02}}], "by_fermi_level_in_HSE06": [{"fermi_level": "the valence band's top", "reaction": "C_Si(0) + O_i(+1) → C_Si–O_i(+3) + 2 e⁻", "binding_eV": {"HSE06": 1.95}}, {"fermi_level": "mid-gap", "reaction": "C_Si(0) + O_i(0) → C_Si–O_i(0)", "binding_eV": {"HSE06": 1.03}}, {"fermi_level": "the conduction band's bottom", "reaction": "C_Si(0) + O_i(-2) → C_Si–O_i(0) + 2 e⁻", "binding_eV": {"HSE06": -0.27}}], "between_neutral_defects_in_HSE06": {"binding_eV": {"HSE06": 1.03}, "with_their_carriers_in_the_crystal": []}}, "stable_charges_in_HSE06": [3, 1, 0], "charge_transition_levels": [{"transition": "(+3/+1)", "above_valence_band_eV": {"HSE06": 0.14, "r2SCAN": -0.22, "r2SCAN_in_the_large_cell": -0.22}, "below_conduction_band_in_HSE06_eV": 3.0}, {"transition": "(+1/0)", "above_valence_band_eV": {"HSE06": 1.02, "r2SCAN": 0.7, "r2SCAN_in_the_large_cell": 0.73}, "below_conduction_band_in_HSE06_eV": 2.12}], "levels_of_metastable_charges_between": [{"transition": "(+3/+2)", "above_valence_band_eV": {"HSE06": 0.17, "r2SCAN": -0.16}, "below_conduction_band_in_HSE06_eV": 2.97}, {"transition": "(+2/+1)", "above_valence_band_eV": {"HSE06": 0.1, "r2SCAN": -0.29}, "below_conduction_band_in_HSE06_eV": 3.04}], "levels_at_or_just_beyond_an_edge_in_HSE06": [{"transition": "(0/-2)", "above_valence_band_eV": {"HSE06": 3.21, "r2SCAN": 2.72, "r2SCAN_in_the_large_cell": 2.72}, "below_conduction_band_in_HSE06_eV": -0.07}], "parts_alone": {"C_Si": {"stable_charges_in_HSE06": [0], "charge_transition_levels": []}, "O_i": {"stable_charges_in_HSE06": [1, 0, -2], "charge_transition_levels": [{"transition": "(+1/0)", "above_valence_band_eV": {"HSE06": 0.37, "r2SCAN": 0.06, "r2SCAN_in_the_large_cell": 0.1}, "below_conduction_band_in_HSE06_eV": 2.77}, {"transition": "(0/-2)", "above_valence_band_eV": {"HSE06": 2.49, "r2SCAN": 2.01, "r2SCAN_in_the_large_cell": 2.01}, "below_conduction_band_in_HSE06_eV": 0.65}], "levels_of_metastable_charges_between": [{"transition": "(-1/-2)", "above_valence_band_eV": {"HSE06": 1.64, "r2SCAN": 1.19}, "below_conduction_band_in_HSE06_eV": 1.5}]}}, "states": [{"method": "HSE06, with r²SCAN's change to the finer mesh in its energy", "charge": 4, "stable_for_fermi_levels_eV": null, "net_spin_μB": 0, "structure": "One C lies 0.65 Å from a 4-fold site of Si, with 3 C at 1.42 to 1.45 Å. One C lies 0.77 Å from a 4-fold site of Si, with 1 O at 1.38 Å and 2 C at 1.38 to 1.42 Å. One O lies 0.56 Å from a 4-fold site of C, with 1 C at 1.38 Å and 2 Si at 1.97 to 1.98 Å.", "energy_eV": {"HSE06": -176.441}, "of_which_Kumagai_Oba_correction_eV": 2.564}, {"method": "HSE06, with r²SCAN's change to the finer mesh in its energy", "charge": 3, "stable_for_fermi_levels_eV": [0.0, 0.14], "net_spin_μB": 1, "structure": "One C lies 0.80 Å from a 4-fold site of Si, with 2 C at 1.42 to 1.46 Å and 1 O at 1.44 Å. One O lies 0.53 Å from a 4-fold site of C, with 1 C at 1.44 Å and 2 Si at 1.86 to 1.89 Å. One C lies 0.63 Å from a 4-fold site of Si, with 3 C at 1.42 to 1.47 Å. Its largest moments, in μB, are 0.59 on C.", "energy_eV": {"HSE06": -176.596}, "of_which_Kumagai_Oba_correction_eV": 1.417, "nearest_atoms": ["C -0.46 0.26 -0.05", "O 0.80 0.70 -0.60", "C -0.35 -0.96 0.66", "C -1.83 0.55 -0.44", "C -0.33 -2.17 -0.17", "C -0.36 -0.67 2.09", "Si 1.13 0.48 -2.42", "Si 1.12 2.35 0.25", "Si -1.94 2.30 0.26"]}, {"method": "HSE06, with r²SCAN's change to the finer mesh in its energy", "charge": 2, "stable_for_fermi_levels_eV": null, "net_spin_μB": 0, "structure": "One O lies 0.64 Å from a 4-fold site of C, with 1 C at 1.32 Å and 2 Si at 1.83 to 1.92 Å. One C lies on a 4-fold site of Si, with 4 C at 1.46 to 1.68 Å. Those two atoms are 2.37 Å apart. Of the host's other atoms, these have drawn apart: Si–C from 1.89 to 2.68 Å and C–Si from 1.88 to 2.68 Å.", "energy_eV": {"HSE06": -176.423}, "of_which_Kumagai_Oba_correction_eV": 0.668}, {"method": "HSE06, with r²SCAN's change to the finer mesh in its energy", "charge": 1, "stable_for_fermi_levels_eV": [0.14, 1.02], "net_spin_μB": 1, "structure": "One C lies on a 4-fold site of Si, with 4 C at 1.50 to 1.68 Å. One O lies 0.73 Å from a 4-fold site of C, with 1 C at 1.38 Å and 2 Si at 1.76 to 1.79 Å. Those two atoms are 2.45 Å apart. Of the host's other atoms, these have drawn apart: Si–C from 1.89 to 2.58 Å and C–Si from 1.88 to 2.61 Å. Its largest moments, in μB, are 0.70 on C.", "energy_eV": {"HSE06": -176.325}, "of_which_Kumagai_Oba_correction_eV": 0.163, "nearest_atoms": ["C -1.05 -0.22 0.58", "O 1.05 0.22 -0.58", "C 0.04 0.73 0.20", "C -0.96 -0.23 2.22", "C -2.35 0.57 -0.05", "C -0.90 -1.77 -0.05", "Si 0.74 0.59 -2.27", "Si 2.40 -0.36 0.44", "C 2.27 -0.28 -2.76", "C 2.25 -2.07 -0.17", "Si 0.52 2.52 0.58"], "next_state_found": {"method": "HSE06, with r²SCAN's change to the finer mesh in its energy", "higher_by_eV": {"HSE06": 0.2}, "net_spin_μB": 1, "structure": "One O lies 0.72 Å from a 4-fold site of C, with 1 C at 1.39 Å and 2 Si at 1.78 Å. One C lies on a 4-fold site of Si, with 4 C at 1.51 to 1.70 Å. Those two atoms are 2.47 Å apart. Of the host's other atoms, these have drawn apart: Si–C from 1.89 to 2.60 Å and Si–C from 1.89 to 2.61 Å. Its largest moments, in μB, are 0.72 on C."}}, {"method": "HSE06, with r²SCAN's change to the finer mesh in its energy", "charge": 0, "stable_for_fermi_levels_eV": [1.02, 3.14], "net_spin_μB": 0, "structure": "One C lies on a 4-fold site of Si, with 4 C at 1.56 to 1.68 Å. One O lies 0.91 Å from a 4-fold site of C, with 1 C at 1.40 Å and 2 Si at 1.61 to 1.98 Å. Those two atoms are 2.46 Å apart. Of the host's other atoms, these have drawn apart: Si–C from 1.89 to 2.81 Å.", "energy_eV": {"HSE06": -175.301}, "of_which_Kumagai_Oba_correction_eV": 0, "nearest_atoms": ["C -0.94 -0.23 0.76", "O 0.94 0.23 -0.76", "C 0.39 0.53 0.50", "Si 0.69 0.63 -2.30", "C -0.92 -0.24 2.39", "C -2.25 0.56 0.09", "C -0.89 -1.78 0.10", "Si 2.14 -0.25 0.73", "C 2.26 -0.26 -2.70"], "next_state_found": {"method": "HSE06, with r²SCAN's change to the finer mesh in its energy", "higher_by_eV": {"HSE06": 0.09}, "net_spin_μB": 0, "structure": "One O lies 0.95 Å from a 4-fold site of C, with 1 C at 1.38 Å and 1 Si at 1.60 Å. One C lies on a 4-fold site of Si, with 4 C at 1.58 to 1.70 Å. Those two atoms are 2.36 Å apart. Of the host's other atoms, these have drawn apart: Si–C from 1.89 to 2.82 Å."}}, {"method": "HSE06, with r²SCAN's change to the finer mesh in its energy", "charge": -1, "stable_for_fermi_levels_eV": null, "net_spin_μB": 1, "structure": "One C lies on a 4-fold site of Si, with 4 C at 1.56 to 1.68 Å. One O lies 0.93 Å from a 4-fold site of C, with 1 C at 1.40 Å and 2 Si at 1.64 to 1.97 Å. Those two atoms are 2.47 Å apart. Of the host's other atoms, these have drawn apart: Si–C from 1.89 to 2.84 Å. Its largest moments, in μB, are 0.15 on Si.", "energy_eV": {"HSE06": -171.934}, "of_which_Kumagai_Oba_correction_eV": 0.141}, {"method": "HSE06, with r²SCAN's change to the finer mesh in its energy", "charge": -2, "stable_for_fermi_levels_eV": null, "net_spin_μB": 0, "structure": "One C lies on a 4-fold site of Si, with 4 C at 1.66 to 1.68 Å. One O lies between the sites, with 3 Si at 1.71 to 1.72 Å. Those two atoms are 2.71 Å apart.", "energy_eV": {"HSE06": -168.877}, "of_which_Kumagai_Oba_correction_eV": 0.668}], "search": {"charges_tried": [-4, -3, -2, -1, 0, 1, 2, 3, 4, 5, 6], "r2SCAN_relaxations_in_the_small_cell": 651, "r2SCAN_relaxations_in_the_main_cell": 52, "HSE06_relaxations": 23}, "host_crystal": {"lattice": "relaxed in r²SCAN", "primitive_cell_Å": ["3.0775 0.0000 0.0000", "-1.5388 2.6652 0.0000", "0.0000 0.0000 10.0765"], "atoms_Å": ["Si 0.0000 0.0000 10.0762", "Si 0.0000 0.0000 5.0380", "Si 0.0000 1.7768 2.5194", "Si 1.5388 0.8884 7.5577", "C 0.0000 0.0000 1.8885", "C 0.0000 0.0000 6.9268", "C 0.0000 1.7768 4.4143", "C 1.5388 0.8884 9.4526"], "static_permittivity_in_r2SCAN_xx_yy_zz": [9.7, 9.7, 10.4], "supercells": {"small": {"atoms": 96, "nearest_image_Å": 10.7}, "main": {"atoms": 160, "nearest_image_Å": 12.3, "matrix": [[0, 4, 0], [2, -1, -1], [-5, -2, 0]], "k_point": [0.188, 0.145, 0.25]}, "large": {"atoms": 320, "nearest_image_Å": 15.9}}}, "notes_on_the_results": {"notes_with_values_in_HSE06_unless_they_name_another_method": ["C_Si–O_i(+3) is metastable: in r²SCAN the same atoms are 1.79 eV lower as another defect, which isn't counted and wasn't itself searched. There: One O lies 0.38 Å from a 4-fold site of C, with 3 Si at 1.83 to 1.85 Å. One C lies 0.67 Å from a 4-fold site of Si, with 3 C at 1.30 to 1.52 Å. One C lies 0.91 Å from a 4-fold site of Si, with 2 C at 1.29 to 1.30 Å. Its largest moments, in μB, are 0.12 on C, 0.11 on C and 0.10 on C.", "C_Si–O_i(+3) has more of the host's atoms off their sites than at 0, so its further carriers may be held by the rearranged host as much as by the defect.", "C_Si–O_i(+1) is metastable: in r²SCAN the same atoms are 1.02 eV lower as another defect, which isn't counted and wasn't itself searched. There: One C lies 0.88 Å from a 4-fold site of Si, with 2 C at 1.30 to 1.39 Å. One O lies 0.45 Å from a 4-fold site of C, with 3 Si at 1.81 to 1.83 Å. One C lies 0.63 Å from a 4-fold site of Si, with 3 C at 1.30 to 1.55 Å. Its largest moments, in μB, are 0.57 on C.", "In r²SCAN, at some Fermi levels, the atoms of C_Si–O_i are lower as another defect of charge +2, which isn't counted. There: One O lies 0.41 Å from a 4-fold site of C, with 3 Si at 1.82 to 1.84 Å. One C lies 0.88 Å from a 4-fold site of Si, with 2 C at 1.28 to 1.32 Å. One C lies 0.67 Å from a 4-fold site of Si, with 3 C at 1.28 to 1.55 Å.", "C_Si–O_i(-2) has a state in which atoms of the host have left their sites to take the further electrons, which isn't counted. It would lie under the more positive charges for a Fermi level above 3.01 eV."]}, "run_times": ["search of many r²SCAN relaxations, four at a time, in the small cell, 15 runs (96 to 97 atoms): 392 to 1,219 s each on 16 vCPUs (AMD EPYC).", "r²SCAN relaxation, in the main cell, 53 runs: 28 to 150 s each on 8 vCPUs (AMD EPYC).", "HSE06 band edges, in the primitive cell (8 atoms): 8 s on 32 vCPUs (AMD EPYC).", "r²SCAN band edges, in the primitive cell, 2 runs (8 atoms): 6 to 10 s each on 32 vCPUs (AMD EPYC).", "HSE06 relaxation, in the main cell, 24 runs: 5 to 11 s each on one H100.", "r²SCAN single point, in the main cell on 2×2×2 k-points, 31 runs: 23 to 103 s each on 16 vCPUs (AMD EPYC, Intel Xeon).", "HSE06 relaxation, in the main cell, which ended unfinished: 20 s on one H100.", "r²SCAN single point, in the main cell, 12 runs: 17 to 45 s each on 8 vCPUs (AMD EPYC).", "r²SCAN relaxation, in the large cell: 31 s on 32 vCPUs (AMD EPYC).", "r²SCAN relaxation, in the large cell, 5 runs: 5 to 7 s each on one H100."]}